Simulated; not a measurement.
{"formula": "Li2B4O7", "space_group": "I4_1cd", "property": "relaxed structure and ground state", "method": {"name": "LDA", "program": "dft", "in_general": "The crystal is relaxed with density functional theory in a plane-wave PAW code, using LDA, the local density approximation, with spin. DFT starts from a learned potential's guess (PET-MAD or PET-OMat) where that lies near the starting structure, and from the starting structure too where the guess goes far. A few collinear magnetic orders are tried wherever a moment survives, and the relaxation keeps the starting symmetry unless such an order lowers it. All this is at 0 K, for perfectly ordered crystals, without zero-point energy, spin–orbit coupling, a Hubbard U or long-range dispersion forces.", "caveats": ["Its PAW files were made for PBE, and in tests two programs' LDA formation energies typically differed by 0.01 eV per atom, and by 0.02 in oxides."]}, "structure": {"cell": {"a": 9.319, "c": 10.224}, "sites": [["Li", "16b", 0.1518, 0.1672, 0], ["B", "16b", 0.0556, 0.1124, 0.7368], ["B", "16b", 0.0899, 0.3321, 0.6056], ["O", "8a", 0, 0, 0.1549], ["O", "16b", 0.055, 0.3421, 0.0861], ["O", "16b", 0.0648, 0.1808, 0.3102], ["O", "16b", 0.143, 0.2178, 0.6705]], "relaxed_in": "LDA", "starting_structure": "a measured one from the Crystallography Open Database", "before_relaxation": {"space_group": "I4_1cd", "cell": {"a": 9.479, "c": 10.29}, "sites": [["Li", "16b", 0.1497, 0.1651, 0], ["B", "16b", 0.0537, 0.1125, 0.7316], ["B", "16b", 0.0861, 0.3319, 0.5999], ["O", "8a", 0, 0, 0.1492], ["O", "16b", 0.0568, 0.3438, 0.0803], ["O", "16b", 0.0671, 0.1776, 0.3054], ["O", "16b", 0.1372, 0.2183, 0.6645]]}}, "values": {"volume_Å3_per_atom": 8.54, "density_g_per_cm3": 2.53, "formation_energy_eV_per_atom": -2.72, "band_gap_eV": 6.02, "least_direct_gap_eV": 6.1, "magnetic_order": "none"}, "measured": ["Measured at an unlisted temperature: a = 9.479 Å and c = 10.290 Å (Muradyan et al., Kristallografiya 34, 1400, 1989; COD 1511473). The relaxed volume is 4.0% smaller. In the measured cell, the relaxed fractional coordinates put every atom within 0.06 Å of its measured place."], "notes_on_the_results": {"notes": ["Relaxed Li₂B₄O₇: space group I4_1cd, 52 atoms in the primitive cell, 8.54 Å³ per atom, 2.53 g/cm³", "Neighbours: Li has 5 O (4 at 1.93 to 2.06 and 1 at 2.63 Å) [2 more O at 2.80 Å]. B1 has 4 O (2 at 1.44 and 2 at 1.49 Å). B2 has 3 O (1 at 1.35, 1 at 1.36 and 1 at 1.37 Å). O1 has 2 B at 1.44 Å (109° apart) and 2 Li at 2.63 Å. O2 has 2 B at 1.37 and 1.49 Å (120° apart) and 2 Li at 1.98 and 2.06 Å. O3 and O4 have 2 B at 1.35 to 1.49 Å (116 to 124° apart) and 1 Li at 1.93 to 2.04 Å. The shortest Li–B distance is 2.61 Å and Li–Li 3.07 Å.", "Formation energy: −2.720 eV per atom, from bcc Li (space group Im-3m), α-rhombohedral B (space group R-3m) and O₂ molecules.", "Magnetism: no moments survive from a start with parallel spins.", "Band gap (LDA): 6.02 eV, indirect, from the zone-boundary point k = (0, 0, 1) to Γ. The least direct gap is 6.10 eV, at Γ. Here k is in the reciprocal axes of the conventional cell."]}, "run_times": {"this_calculation": ["The learned potential PET-MAD, first guess at the structure, which DFT may not use (52 atoms): 11 s on 4 vCPUs (Intel Xeon).", "LDA single point (52 atoms, 3×3×3 k-mesh, spin-polarised): 70 s on 4 vCPUs (Intel Xeon).", "LDA single point (52 atoms, 5×5×5 k-mesh): 7 s on 16 vCPUs (AMD EPYC).", "LDA relaxation (52 atoms, 3×3×3 k-mesh, 9 steps): 32 s on 16 vCPUs (AMD EPYC).", "LDA single point with band energies (52 atoms, 3×3×3 k-mesh, bands at 37 k-points): 27 s on 16 vCPUs (AMD EPYC).", "LDA single point with band energies (52 atoms, 3×3×3 k-mesh, bands at 12 k-points): 35 s on 4 vCPUs (Intel Xeon).", "Together these used 25 vCPU-minutes."]}}